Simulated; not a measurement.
{"formula": "Sc5Co2In2Ga", "space_group": "P4/mbm", "property": "magnetocrystalline anisotropy and orbital moments", "method": {"name": "r²SCAN with spin–orbit coupling, in the projected form, by second variation, summed by tetrahedra, without the spins' canting", "program": "dft", "known_error": "On 20 ferromagnetic metals in our tests, given their measured structures and orders, it had the measured easy direction for 16 and the anisotropy constant within a factor of two for 10, but another order can reverse its sign. r²SCAN has no unique form for spins that can tilt. On 60 random magnets with small cells, in the DFT code but with smearing, older PAW data and coarser k-meshes, the spin–orbit part in its multicollinear form, which we trust less, differed from the projected form's by a median of 21%, and had the other sign for 6."}, "notes": ["The anisotropy is for 0 K, and includes the dipolar energy. We haven't tested the orbital moments against measurements.", "An element's sites are numbered as they come in the structure.", "The remaining notes are on the crystal's structure and ground state.", "r²SCAN puts the magnetic metals Cr, Fe and Co too low in energy beside many of their compounds, so one that has been made can seem unstable, most of all where that element is among its competing phases.", "r²SCAN can give a metal moments that are too large, or that the real one lacks, and can choose the wrong order."], "caution": "The crystal's structure or ground state is in some doubt; see the notes after the results.", "values": {"anisotropy_constant_MJ_per_m3": -0.095, "anisotropy_energy_meV_per_magnetic_atom": -0.058, "easy_plane_at_right_angles_to": "c", "direction_is_clear_of_the_k_point_error": true, "orbital_moments_μB": {"spins along c": {"Sc1": -0.005, "Sc2": -0.003, "Co": 0.023}, "spins along a": {"Sc1": -0.004, "Sc2": -0.004, "Co": 0.034}}}, "structure": {"cell": {"a": 10.982, "c": 3.227}, "sites": [["Sc", "2c", 0, 0.5, 0.5], ["Sc", "8j", 0.073, 0.2047, 0.5], ["Co", "4g", 0.3694, 0.8694, 0], ["In", "4g", 0.173, 0.673, 0], ["Ga", "2a", 0, 0, 0]], "relaxed_in": "r²SCAN", "starting_structure": "a calculated one from the Alexandria database"}, "ground_state": {"method": "r²SCAN", "program": "dft", "energy_above_hull_meV_per_atom": 119, "magnetic_order": "antiferromagnetic", "kind_of_order_is_decided_in_this_method": false}, "notes_on_the_results": {"notes": ["In the calculated order, spins are parallel out to 5.18 Å, and opposed in all of the Co–Co pairs at 6.09 Å and in none at 6.45 Å. The real crystal's pattern can be another.", "Spin–orbit coupling is added to the collinear state by second variation. In r²SCAN the spin moments within atomic spheres are Sc1 ±0.13, Sc2 ±0.12, Co ±0.76 μB.", "The spins lie in the plane at right angles to c. Along c they cost 0.058 meV per magnetic atom more, so K = −0.095 MJ/m³, to within about 0.007 from the k-points and how they are summed.", "In meV per magnetic atom, the energy along a less that along c is made of −0.054 from spin–orbit coupling in second variation with smearing, −0.004 from removing the smearing and +0.000 from the dipolar fields between the atoms (without a sample's shape). Half the change in each element's spin–orbit energy is Sc −0.002, Co −0.029, In −0.024, Ga +0.002. That splits what two elements cause together equally between them, and would add up to the first part if second order were exact.", "Orbital moments are means over a site's atoms, projected on orthogonalised (Löwdin) atomic orbitals, in second variation, and positive where parallel to the atom's spin.", "The dipolar part is summed over the spin density of the run without spin–orbit coupling. It leaves out each atom's field on itself, taking an atom to be all the points that lie nearest to it.", "In its projected form, r²SCAN sees the spin density only along the direction that is being tested, so a tilt of the spins away from that direction has no exchange field. Symmetry lets the spins cant when they lie along some of these directions. The projected form leaves out the energy of that canting, which can exceed the whole anisotropy, and reverse its sign.", "The finest k-mesh has 864 points. The directions' energies are summed on it by tetrahedra, which have no smearing but converge more slowly with the k-mesh. The density, the spin and orbital moments and the elements' shares have a Gaussian smearing of 0.1 eV. The PAW data and the cutoff, of 561 eV, are the defaults of the DFT code.", "The remaining notes are on the crystal's structure and ground state.", "The magnetic order is undecided, since the lowest states are too close to rank with confidence."]}, "run_times": {"this_property": ["r²SCAN single point (20 atoms, 108 k-points, spin-polarised): 95 s on 8 vCPUs (Intel Xeon).", "NumPy and SciPy, dipolar sum over the spin density: 23 s on 8 vCPUs (Intel Xeon).", "r²SCAN single point with force-theorem magnetic anisotropy, continued from the converged state (20 atoms, 108 k-points, 864-point k-mesh for the non-self-consistent bands, spin-polarised): 13 min on 8 vCPUs (Intel Xeon).", "Together these used 2.0 vCPU-hours."]}}